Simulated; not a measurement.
{"formula": "LiNdP4O12", "space_group": "C2/c", "property": "elastic stiffness", "method": {"name": "r²SCAN, from the stresses under strains of about 1% with the atoms relaxed, at 0 K", "program": "our DFT code", "known_error": "In our tests of r²SCAN on semiconductors and insulators without moments, the bulk modulus was typically 6% from the measured one (167 crystals), and the shear modulus 4%, mostly too high (57)."}, "notes": ["The constants are the independent ones, in Voigt's notation, with x along a and y in the plane of a and b.", "The first three moduli are a polycrystal's, as Hill's means of Reuss's and Voigt's bounds, and they give the sound speeds and the Debye temperature. The hydrostatic bulk modulus is a single crystal's, in the limit of zero pressure. The minimum conductivity is Cahill's estimate of what vibrations alone would carry in the same solid fully disordered, at high temperature, and isn't the crystal's.", "An elastically stable crystal can still have unstable vibrations.", "With 4f held in the core, any softening from those electrons' order or their response to a strain is left out. In our tests on 19 such crystals of trivalent lanthanides, eight of them elements, the bulk modulus was typically 4% from the measured one.", "The remaining notes are on the crystal's structure and ground state.", "Nd is calculated as trivalent, with its 4f electrons held in the core, so their moment and levels are left out. Its PAW file is pslibrary's, regenerated with an added f projector that was set by agreement with VASP.", "The gap in r²SCAN is usually too narrow, but the 4f levels that are left out, above all Pr's and Tb's, can really lie inside a wide gap, and make the real one narrower still."], "caution": "The crystal's structure or ground state is in some doubt; see the notes after the results.", "values": {"bulk_modulus_GPa": 58.8, "shear_modulus_GPa": 36.0, "young_modulus_GPa": 89.7, "poisson_ratio": 0.25, "elastically_stable": true, "elastic_constants_GPa": {"C11": 125, "C12": 14.7, "C13": 38.1, "C22": 130, "C23": 36.2, "C33": 112, "C44": 38.9, "C55": 31.4, "C66": 26.1, "C15": 9.3, "C25": 4.7, "C35": 16.7, "C46": 3.9}, "density_g_per_cm3": 3.38, "hydrostatic_bulk_modulus_GPa": 57.1, "bulk_modulus_bounds_GPa": [57.1, 60.5], "shear_modulus_bounds_GPa": [34.2, 37.8], "universal_anisotropy_index": 0.58, "bulk_over_shear_modulus": 1.63, "young_moduli_along_x_y_z_GPa": [111, 118, 87.1], "linear_compressibilities_along_x_y_z_per_TPa": [5.97, 5.59, 5.95], "longitudinal_sound_speed_km_per_s": 5.62, "transverse_sound_speed_km_per_s": 3.27, "mean_sound_speed_km_per_s": 3.62, "debye_temperature_K": 462, "minimum_lattice_thermal_conductivity_W_per_m_K": 1.2}, "measured": ["Measured: density 3.4 g/cm³ (monoclinic).", "Measured: density 3.43 g/cm³ (monoclinic, from lattice constants)."], "structure": {"cell": {"a": 16.485, "b": 7.066, "c": 9.796, "beta": 126.36}, "sites": [["Li", "4e", 0, 0.2023, 0.25], ["Nd", "4e", 0, 0.7003, 0.25], ["P", "8f", 0.1384, 0.0574, 0.1643], ["P", "8f", 0.1486, 0.3423, 0.5966], ["O", "8f", 0.0655, 0.006, 0.2024], ["O", "8f", 0.0738, 0.4024, 0.4168], ["O", "8f", 0.1144, 0.2207, 0.0502], ["O", "8f", 0.1305, 0.3861, 0.7248], ["O", "8f", 0.1599, 0.1179, 0.5879], ["O", "8f", 0.2438, 0.0864, 0.3454]], "relaxed_in": "r²SCAN", "starting_structure": "a measured one from the Crystallography Open Database"}, "ground_state": {"method": "r²SCAN", "program": "our DFT code", "energy_above_hull_meV_per_atom": 0, "magnetic_order_without_4f_moments": "none"}, "notes_on_the_results": {"notes": ["The remaining notes are on the crystal's structure and ground state.", "Learned potentials relaxed some other structures of this formula and put them higher, and DFT didn't calculate them, so one may still be lower."]}, "run_times": {"this_property": ["Our DFT code, r²SCAN relaxation in a fixed cell for the elastic constants, 9 runs (36 atoms, 45 k-points): from 24 s (3 steps) to 53 s (7 steps) on 16 vCPUs (AMD EPYC), summing to 5.5 min."]}}